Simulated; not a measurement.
{"formula": "Na3P", "space_group": "P6_3/mmc", "property": "surface energy and band edges", "of": {"face": "(1 0 -1 1)", "termination": "Na, with 2 Na at 0.63 Å beneath it as cut"}, "method": {"name": "r²SCAN on a slab, with HSE06 for the band edges that are marked so", "program": "dft", "known_error": "In our tests on ten faces, ionisation energies were on average 0.4 eV off in HSE06 and 0.8 in r²SCAN, and up to 1.1 and 1.7 too low (MgO), and seven faces' affinities 0.3 and 0.4 eV off on average, and up to 0.9 and 1.2; the surface energy is untested."}, "notes": ["The band edges are the crystal's own, and leave out the face's states in the gap.", "The cut breaks 16.6 Na–P (2.85 to 3.21 Å) bonds per nm², for the two new faces together.", "The slab is bare and stoichiometric. A learned potential (PET-OMat) chose its cut and starting positions, from which r²SCAN relaxed it, with its middle held. A reconstruction may have been missed."], "values": {"surface_energy_J_per_m2": 0.45, "ionisation_energy_eV": 2.65, "electron_affinity_eV": 1.67, "ionisation_energy_hse06_eV": 2.82, "electron_affinity_hse06_eV": 1.73, "gap_at_face_eV": 0.74, "empty_surface_states_below_conduction_bottom_eV": 0.25, "tensile_surface_stress_averaged_over_directions_N_per_m": 0.3, "outer_atoms_move_out_from_slab_middle_A": {"Na": -0.33}}, "structure": {"cell": {"a": 4.928, "c": 8.775}, "sites": [["Na", "2b", 0, 0, 0.25], ["Na", "4f", "1/3", "2/3", 0.5804], ["P", "2c", "1/3", "2/3", 0.25]], "relaxed_in": "r²SCAN", "starting_structure": "a measured one from the Crystallography Open Database", "slab": {"atoms": 40, "thickness_A": 19.2, "surface_cell": {"a": 4.93, "b": 10.06, "gamma": 75.8}}}, "ground_state": {"method": "r²SCAN", "program": "dft", "energy_above_hull_meV_per_atom": 0, "magnetic_order": "none"}, "notes_on_the_results": {"notes": ["The remaining notes are on the crystal's structure and ground state.", "At its size, the gap in r²SCAN is typically 20 to 40% too narrow, by our tests, and can be under half the real one."]}, "run_times": {"this_property": ["The learned potential PET-OMat, first guess at the structure, which DFT may not use (8 atoms): 11 s on 4 vCPUs (AMD EPYC).", "The learned potential PET-OMat, screening and relaxations of candidate slabs, 3 runs (at most 128 atoms): from 18 s (1 face) to 6.0 min (13 faces) on 16 vCPUs (AMD EPYC), summing to 7.0 min.", "r²SCAN relaxation in a fixed cell, 6 runs (cell with vacuum): from 7 s (16 atoms, 25 k-points, 3 steps) to 27 s (40 atoms, 15 k-points, 5 steps) on 16 vCPUs (AMD EPYC), summing to 85 s.", "r²SCAN single point, 9 runs: from 7 s (8 atoms, 144 k-points) to 41 s (24 atoms, 24 k-points, cell with vacuum) on 4 vCPUs (AMD EPYC), summing to 2.6 min.", "r²SCAN single point, 3 runs (cell with vacuum): from 14 s (24 atoms, 18 k-points) to 23 s (40 atoms, 24 k-points) on 16 vCPUs (AMD EPYC), summing to 58 s.", "r²SCAN single point with band energies, 3 runs (cell with vacuum): from 10 s (24 atoms, 36 k-points, bands at 12 k-points) to 40 s (40 atoms, 24 k-points, bands at 22 k-points) on 16 vCPUs, summing to 86 s.", "r²SCAN single point with band energies, 2 runs (8 atoms, bands at 1 k-point): 7 s (108 k-points) and 7 s (144 k-points) on 4 vCPUs (AMD EPYC).", "HSE06 single point with band energies (8 atoms, 108 k-points, bands at 1 k-point): 15 s on 16 vCPUs (AMD EPYC).", "HSE06 single point, 3 runs (cell with vacuum): from 21 s (16 atoms, 16 k-points) to 51 s (24 atoms, 8 k-points) on 16 vCPUs (AMD EPYC), summing to 1.9 min.", "Together these used 3.7 vCPU-hours.", "These runs were for 3 cuts of its faces together."]}}